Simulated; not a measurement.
{"formula": "CaLaPdGa", "space_group": "Amm2", "property": "optical response and colour of a metal", "method": {"name": "r²SCAN", "program": "dft", "known_error": "In our tests on 21 metals, its reflectance near 633 nm missed the measured one by 4 percentage points in the median, but by 19 to 28 in copper, TiN and AuAl₂, and in an earlier test by 38 in VN."}, "notes": ["The spectrum is that of independent particles, without local fields or spin–orbit coupling. The free electrons' damping isn't calculated, but taken as 0.1 eV. The transitions between bands are smeared by 0.1 eV, and their lifetimes, which would smooth peaks and dips, are left out.", "A reflectance is a flat surface's at normal incidence, and the colour is that of its mirror reflection in daylight. They and ε are means over polarisations. The film is free-standing and has that mean ε, and the sunlight is AM1.5G. The sphere is far smaller than the wavelength, and a value for a range is a mean over photon energy. The dip is the lowest clear local minimum from 390 to 750 nm, and its place is only rough.", "r²SCAN misplaces the f levels of La, so the transitions from or to them are unreliable.", "The lowest plasmon is taken as the first energy at which ε₁ rises through zero with an ε₂ under 2, or under 5 if that zero is sharp. The strongest peak of energy loss can lie far higher. Over 8 eV ε₁ often grazes zero, so the plasmon can be many eV wide, and another zero could have counted. Its energy hasn't been tested against measurement."], "structure": {"cell": {"a": 4.389, "b": 4.058, "c": 11.619}, "sites": [["Ca", "2a", 0, 0, 0], ["La", "2b", 0.5, 0, 0.2827], ["Pd", "2a", 0, 0, 0.7056], ["Ga", "2b", 0.5, 0, 0.57]], "relaxed_in": "r²SCAN", "starting_structure": "a calculated one from the Alexandria database"}, "values": {"unscreened_plasma_energy_of_free_electrons_eV": 3.36, "least_unscreened_plasma_energy_over_polarisations_eV": 2.88, "polarisation_of_plasmon_and_onset": "along a", "lowest_plasmon_eV": 11.57, "interband_onset_eV": null, "reflectance_percent": {"450 nm": 50, "550 nm": 55, "633 nm": 54, "650 nm": 55}, "permittivity_at_633_nm": {"ε1": -4.3, "ε2": 12}, "dip_in_reflectance": {"wavelength_nm": 600, "reflectance_percent": 52}, "interband_ε2": {"0.5 eV": 60, "0.75 eV": 54, "1 eV": 39, "1.25 eV": 27, "1.5 eV": 18, "2 eV": 12, "3 eV": 7.5, "5 eV": 5.8}, "plasmonic_quality_−ε1/ε2_at_633_nm": 0.35, "colour_CIELAB": {"L*": 79, "a*": -4, "b*": 4, "C*": 5}, "sunlight_absorbed_by_an_opaque_piece_percent": 39, "daylight_through_a_10_nm_film_percent": 33, "width_of_hyperbolic_range_eV": 0.0, "absorption_of_a_small_sphere_in_water_um2_per_um3": {"400 to 700 nm": 28, "700 to 1350 nm": 6.1}, "mean_interband_ε2_from_800_to_2500_nm": 39}, "ground_state": {"method": "r²SCAN", "program": "dft", "energy_above_hull_meV_per_atom": 65, "magnetic_order": "none"}, "notes_on_the_results": {"notes": ["The free electrons' plasma energy is 3.36 eV (3.6 along a, 3.6 along b and 2.9 along c). The plasmon is given for light polarised along a, where the crystal conducts best. That polarisation's ε₁ first rises through zero at 3.27 eV, but with an ε₂ of 6.1 that is too damped to count as a plasmon. The lowest zero that is sharp, or has little loss, is the plasmon at 11.57 eV.", "For light polarised along a, the ε₂ of the transitions between bands is already over 1 at 0.3 eV, the lowest energy that is looked at, so no onset is given. A clear window, in which it stays under 1 just above the plasmon, is looked for only where the plasmon lies under 5 eV.", "At 633 nm, by axis, ε is −8.4 + 12i along a, −0.63 + 11i along b and −3.9 + 13i along c. Depending on the polarisation, it reflects 63% along a, 45% along b and 54% along c, a contrast of 19 points by the unrounded values.", "The absorption of a small sphere of it in water has no strong, clear peak between 0.5 and 5 eV, but rises to 82 μm² per μm³ by 5 eV. The sphere's plasmon needs ε₁ near −3.5 and a small ε₂.", "From 3.28 eV to 3.95 eV, ε₁ is negative for one polarisation and positive for another, and that is the widest of several such stretches. But to count as hyperbolic it has to be larger in size than ε₂ in both, and no such range is 0.05 eV wide. Within that stretch it comes nearest at 3.64 eV, where ε is −0.22 + 6.8i along a, −2.5 + 7.3i along b and 0.71 + 6.5i along c."]}, "run_times": {"this_property": ["r²SCAN single point with independent-particle optics (4 atoms, 576 k-points, 79 bands, k·p interpolation between the k-points): 63 s on 4 vCPUs (AMD EPYC)."]}}